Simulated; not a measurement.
{"formula": "Ag3AuSeS", "space_group": "I2_13", "property": "relaxed structure and formation energy", "method": {"name": "r²SCAN", "program": "dft", "known_error": "On compounds other than oxides and halides in our tests, it missed measured formation enthalpies by 0.06 eV per atom and volumes by 1.6% on average. Its competing phases and elements may have used any of our builds. Put on one zero, their energies agreed within 0.13 meV per atom in nine of ten, but about one magnetic run in fifty ended in another state."}, "notes": ["A learned potential took the relaxation's first steps, and DFT finished it. No distortion of lower symmetry was looked for, except any that an order of spins or orbitals brings, so the crystal may be unstable against one.", "The values with spin–orbit coupling rest on a further run, with no atom moved. All the others leave it out.", "The hull is built from a list of measured and predicted phases of these elements, in the same method. Most of those were relaxed by a learned potential and then loosely by DFT, which in a few left the potential's cell as it was.", "In our tests the cohesive energies of 22 transition metals missed by 0.4 eV per atom on average, and a compound carries its elements' errors in proportion.", "A label such as Ag1 counts that element's sites, in the structure's order.", "The formation energy is relative to fcc Ag, fcc Au, trigonal Se and orthorhombic S₈.", "Our list of phases has no other structure of this formula, so none was compared.", "The relaxed crystal is itself among the listed phases, one from the Materials Project.", "r²SCAN puts Cu's and Ag's filled d levels too high, so such a compound's gap is typically 0.6 to 1.1 eV too narrow, and can close."], "caution": "Some of these results are doubtful; see the notes after them.", "values": {"formation_energy_eV_per_atom": -0.137, "energy_above_hull_meV_per_atom": 5, "cohesive_energy_eV_per_atom": 3.06, "band_gap_eV": 0.49, "gap_is_direct": true, "least_direct_gap_eV": 0.49, "density_g_per_cm3": 8.64, "volume_Å3_per_atom": 20.24, "magnetic_order": "none", "formation_energy_with_spin_orbit_eV_per_atom": -0.131, "band_gap_with_spin_orbit_eV": 0.51, "least_direct_gap_with_spin_orbit_eV": 0.51, "dimensions_of_bonding": 3, "is_polar": false, "nearest_neighbours_Å": {"Au–S": 2.36, "Au–Se": 2.47, "Ag–S": 2.67, "Ag–Se": 2.73}, "neighbours": {"Ag1": "2 Se at 2.73 Å, 2 S at 2.81 Å, 2 Au at 2.99 Å and 4 Ag (2 at 3.01 and 2 at 3.06 Å)", "Ag2": "2 S at 2.67 Å, 2 Se at 2.92 Å, 4 Ag (2 at 3.01 and 2 at 3.06 Å) and 2 Au at 3.12 Å", "Au": "1 S at 2.36 Å, 1 Se at 2.47 Å (S–Au–Se 180°) and 6 Ag (3 at 2.99 and 3 at 3.12 Å)", "Se": "1 Au at 2.47 Å and 6 Ag (3 at 2.73 and 3 at 2.92 Å)", "S": "1 Au at 2.36 Å and 6 Ag (3 at 2.67 and 3 at 2.81 Å)"}, "shortest_distances_of_other_pairs_Å": {"Au–Au": 3.5}, "lowest_mixture_of_other_formulas": [{"formula": "Ag3AuSe2", "space_group": "I4_132", "share_of_atoms": 0.5, "formation_energy_eV_per_atom": -0.148, "structure_is_from": "the Materials Project"}, {"formula": "Ag2S", "space_group": "Cmcm", "share_of_atoms": 0.25, "formation_energy_eV_per_atom": -0.125, "structure_is_from": "the Materials Project"}, {"formula": "AgAuS", "space_group": "Cmce", "share_of_atoms": 0.25, "formation_energy_eV_per_atom": -0.148, "structure_is_from": "our own calculations"}], "energy_above_that_mixture_meV_per_atom": 5}, "structure": {"cell": {"a": 9.905}, "sites": [["Ag", "12b", 0.3694, 0, 0.25], ["Ag", "12b", 0.8633, 0, 0.25], ["Au", "8a", 0.1245, 0.1245, 0.1245], ["Se", "8a", 0.4808, 0.4808, 0.4808], ["S", "8a", 0.2622, 0.2622, 0.2622]], "relaxed_in": "r²SCAN", "before_relaxation": {"source": "a calculated one from the Materials Project", "space_group": "I2_13", "cell": {"a": 10.004}, "sites": [["Ag", "12b", 0.3766, 0, 0.25], ["Ag", "12b", 0.8694, 0, 0.25], ["Au", "8a", 0.1274, 0.1274, 0.1274], ["Se", "8a", 0.4833, 0.4833, 0.4833], ["S", "8a", 0.2642, 0.2642, 0.2642]]}}, "notes_on_the_results": {"notes": ["With a gap as narrow as this crystal's, r²SCAN can put the wrong valley lowest, as it does in Ge.", "Through its 2 Se and 2 S, each Ag shares edges with 4 Ag, and corners with 12 Ag (Ag–S/Se–Ag 109 to 172°). That count leaves out Au.", "No moments survive from a start with parallel spins.", "The band gap is direct, at Γ."]}, "run_times": {"relaxation_and_ground_state": ["The learned potential PET-MAD, first guess at the structure, which DFT may not use (24 atoms): 10 s on 4 vCPUs (AMD EPYC).", "r²SCAN single point, 4 runs (24 atoms): from 16 s (3×3×3 k-mesh) to 69 s (5×5×5 k-mesh) on 4 vCPUs, summing to 2.7 min.", "r²SCAN relaxation (24 atoms, 32 k-points, 4 steps): 16 s on 16 vCPUs (AMD EPYC).", "r²SCAN single point with band energies (24 atoms, 4×4×4 k-mesh, bands at 23 k-points): 19 s on 16 vCPUs (AMD EPYC).", "r²SCAN single point with band energies (24 atoms, 4×4×4 k-mesh, bands at 2 k-points): 29 s on 4 vCPUs (AMD EPYC).", "r²SCAN+SOC single point with band energies (24 atoms, 3×3×3 k-mesh, bands at 6 k-points): 27 s on 16 vCPUs (AMD EPYC).", "Together these used 30 vCPU-minutes."]}}